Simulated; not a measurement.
{"formula": "CrNiIr6", "space_group": "P4/mmm", "property": "magnetocrystalline anisotropy and orbital moments", "method": {"name": "r²SCAN with spin–orbit coupling, in the projected form, by second variation, summed by tetrahedra", "program": "dft", "known_error": "On 20 ferromagnetic metals in our tests, given their measured structures and orders, it had the measured easy direction for 16 and the anisotropy constant within a factor of two for 10, but another order can reverse its sign. r²SCAN has no unique form for spins that can tilt. On 60 random magnets with small cells, in the DFT code but with smearing, older PAW data and coarser k-meshes, the spin–orbit part in its multicollinear form, which we trust less, differed from the projected form's by a median of 21%, and had the other sign for 6. In the projected form, second variation came within 10% of self-consistent runs for 56 of the 58 of those that had both."}, "notes": ["With so heavy an element, second variation can be a third off a self-consistent result.", "The anisotropy is for 0 K, and includes the dipolar energy. We haven't tested the orbital moments against measurements.", "An element's sites are numbered as they come in the structure.", "The remaining notes are on the crystal's structure and ground state.", "r²SCAN puts the magnetic metals Cr, Fe and Co too low in energy beside many of their compounds, so one that has been made can seem unstable, most of all where that element is among its competing phases.", "r²SCAN can give a metal moments that are too large, or that the real one lacks, and can choose the wrong order."], "values": {"anisotropy_constant_MJ_per_m3": -2.88, "anisotropy_energy_meV_per_magnetic_atom": -0.98, "easy_plane_at_right_angles_to": "c", "direction_is_clear_of_the_k_point_error": true, "spin_magnetisation_T": 0.09, "orbital_moments_μB": {"spins along c": {"Cr": 0.042, "Ni": 0.016, "Ir1": 0.084, "Ir2": 0.08}, "spins along a": {"Cr": 0.068, "Ni": 0.018, "Ir1": 0.074, "Ir2": 0.088}}}, "structure": {"cell": {"a": 5.368, "c": 3.787}, "sites": [["Cr", "1a", 0, 0, 0], ["Ni", "1c", 0.5, 0.5, 0], ["Ir", "2f", 0, 0.5, 0], ["Ir", "4k", 0.2506, 0.2506, 0.5]], "relaxed_in": "r²SCAN", "starting_structure": "a calculated one from the Alexandria database"}, "ground_state": {"method": "r²SCAN", "program": "dft", "energy_above_hull_meV_per_atom": 40, "magnetic_order": "ferrimagnetic"}, "notes_on_the_results": {"notes": ["In the calculated order, spins are opposed in all of the Cr–Ni pairs at 3.80 Å and in all at 5.36 Å. The real crystal's pattern can be another.", "Spin–orbit coupling is added to the collinear state by second variation. In r²SCAN the spin moments within atomic spheres are Cr −2.27, Ni 0.93, Ir1 0.37, Ir2 0.39 μB. The magnetic atoms are taken to be those of Cr and Ni.", "The spins lie in the plane at right angles to c. Along c they cost 0.98 meV per magnetic atom more, so K = −2.88 MJ/m³, to within about 0.36 from the k-points and how they are summed.", "In meV per magnetic atom, the energy along a less that along c is made of −0.75 from spin–orbit coupling in second variation with smearing, −0.24 from removing the smearing and +0.01 from the dipolar fields between the atoms (without a sample's shape). Half the change in each element's spin–orbit energy is Cr +0.03, Ni −0.18, Ir −1.27. That splits what two elements cause together equally between them, and would add up to the first part if second order were exact. Here the shares add up to −1.42, which is far from it, so they are at best a rough guide to which element causes the anisotropy.", "Orbital moments are means over a site's atoms, projected on orthogonalised (Löwdin) atomic orbitals, in second variation, and positive where parallel to the atom's spin.", "The anisotropy field 2|K|/M would be 79.1 T, but no field, magnetic hardness or energy product is given as a value where μ₀M is under 0.2 T.", "The dipolar part is summed over the spin density of the run without spin–orbit coupling. It leaves out each atom's field on itself, taking an atom to be all the points that lie nearest to it.", "In its projected form, r²SCAN sees the spin density only along the direction that is being tested, so a tilt of the spins away from that direction has no exchange field.", "By the DFT code's own check, second variation's spin–orbit part may be off even in sign, through terms of higher order in the coupling or too coarse a k-mesh.", "The finest k-mesh has 11,664 points. The directions' energies are summed on it by tetrahedra, which have no smearing but converge more slowly with the k-mesh. The density, the spin and orbital moments and the elements' shares have a Gaussian smearing of 0.1 eV. The PAW data and the cutoff, of 627 eV, are the defaults of the DFT code."]}, "run_times": {"this_property": ["r²SCAN single point (8 atoms, 432 k-points, spin-polarised): 31 s on 4 vCPUs (Intel Xeon).", "NumPy and SciPy, dipolar sum over the spin density: 4 s on 4 vCPUs (Intel Xeon).", "r²SCAN single point with force-theorem magnetic anisotropy, continued from the converged state, 2 runs (8 atoms, 432 k-points, spin-polarised): 3.7 min (3,456-point k-mesh for the non-self-consistent bands) and 8.1 min (11,664-point k-mesh for the non-self-consistent bands) on 4 vCPUs (Intel Xeon).", "Together these used 50 vCPU-minutes."]}}